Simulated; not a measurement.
{"formula": "Sr3RhSb3", "space_group": "C2/m", "property": "Bader charges", "method": {"name": "r²SCAN+rVV10, with Bader's analysis of the density", "program": "our DFT code", "known_error": "In our tests on over 100 crystals, our DFT code's and VASP's mean charges of an element differed by 0.01 e in the median, and by about 0.3 e at most, in perchlorates, where our DFT code's match a calculation with all the electrons."}, "notes": ["Sites are numbered by element in the order of the structure's list, and are given only where an element's atoms differ by 0.05 e or more.", "A Bader charge is not an oxidation state: in a salt it's usually smaller, and in an alloy it also counts how the atoms share the space.", "Our own script averages the atoms' charges, and gives any maximum of the density on a bond between two like atoms of a non-metal or metalloid to those atoms.", "Electrons between the atoms, as in an electride, count as an atom's unless the density has a maximum there.", "The values leave out spin–orbit coupling."], "structure": {"cell": {"a": 12.035, "b": 4.537, "c": 16.285, "beta": 107.84}, "sites": [["Sr", "4i", 0.0249, 0, 0.2378], ["Sr", "4i", 0.1809, 0, 0.0837], ["Sr", "4i", 0.387, 0, 0.3933], ["Rh", "4i", 0.3192, 0, 0.6003], ["Sb", "4i", 0.1312, 0, 0.4572], ["Sb", "4i", 0.2513, 0, 0.7429], ["Sb", "4i", 0.4461, 0, 0.0669]], "relaxed_in": "r²SCAN+rVV10", "starting_structure": "a calculated one from the Alexandria database"}, "values": {"mean_charges_e": {"Sr": 1.37, "Rh": -0.92, "Sb": -1.06}, "charges_of_unlike_sites_e": {"Sb1": -0.38, "Sb2": -1.45, "Sb3": -1.35}, "mean_basin_volumes_Å3": {"Sr": 20.8, "Rh": 25.7, "Sb": 41.2}}, "ground_state": {"method": "r²SCAN+rVV10", "program": "our DFT code", "energy_above_hull_meV_per_atom": 107, "magnetic_order": "none"}, "run_times": {"this_property": ["Our DFT code, r²SCAN+rVV10 single point with Bader charges (14 atoms, 225 k-points): 42 s on 16 vCPUs (Intel Xeon)."]}}